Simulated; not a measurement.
{"formula": "Gd2Ge2O7", "space_group": "P1", "property": "a calculation that gave no result", "of": {"calculation": "the dielectric response"}, "method": {"name": "the dielectric response, for the crystal as relaxed in r²SCAN", "program": "dft"}, "notes": ["Perturbation theory here doesn't take r²SCAN with spin. So this calculation moves atoms for the vibrations and the Born charges, and takes the electronic permittivity from HSE06, or failing that from PBEsol. It also repeats the whole in PBEsol, for comparison.", "The remaining notes are on the crystal's structure and ground state.", "A real form can lie above another if it is made at high pressure or temperature. DFT can also misrank two forms, as r²SCAN puts rutile above anatase, and hcp Co above bcc.", "The gap in r²SCAN is typically 20 to 30% too narrow, by our tests.", "r²SCAN can choose the wrong magnetic order, or give one to a crystal that really has none."], "caution": "Some of these results are doubtful; see the notes after them.", "structure": {"cell": {"a": 6.802, "b": 6.856, "c": 18.478, "alpha": 88.43, "beta": 86.07, "gamma": 88.3}, "sites": [["Gd", "1a", 0, 0, 0], ["Gd", "1a", 0.0279, 0.3352, 0.3215], ["Gd", "1a", 0.1234, 0.2576, 0.82], ["Gd", "1a", 0.3012, 0.7467, 0.5108], ["Gd", "1a", 0.4003, 0.3526, 0.6492], ["Gd", "1a", 0.4252, 0.4374, 0.1737], ["Gd", "1a", 0.5026, 0.0146, 0.3043], ["Gd", "1a", 0.7007, 0.5254, 0.0014], ["Gd", "1a", 0.8077, 0.4798, 0.498], ["Gd", "1a", 0.8227, 0.7858, 0.8211], ["Gd", "1a", 0.9035, 0.0914, 0.6496], ["Gd", "1a", 0.9176, 0.6962, 0.1696], ["Ge", "1a", 0.0222, 0.8426, 0.3565], ["Ge", "1a", 0.2058, 0.4997, 0.9945], ["Ge", "1a", 0.2726, 0.7465, 0.8515], ["Ge", "1a", 0.2874, 0.2404, 0.4919], ["Ge", "1a", 0.3976, 0.8857, 0.699], ["Ge", "1a", 0.4238, 0.899, 0.121], ["Ge", "1a", 0.5408, 0.5456, 0.3321], ["Ge", "1a", 0.5506, 0.0376, 0.9693], ["Ge", "1a", 0.6179, 0.2854, 0.8274], ["Ge", "1a", 0.7014, 0.984, 0.4698], ["Ge", "1a", 0.8944, 0.2271, 0.1683], ["Ge", "1a", 0.93, 0.555, 0.6562], ["O", "1a", 0.0062, 0.6707, 0.2906], ["O", "1a", 0.0142, 0.6579, 0.0283], ["O", "1a", 0.0472, 0.5868, 0.5706], ["O", "1a", 0.0267, 0.7622, 0.446], ["O", "1a", 0.0654, 0.3698, 0.6999], ["O", "1a", 0.0866, 0.313, 0.9545], ["O", "1a", 0.1021, 0.595, 0.8197], ["O", "1a", 0.1061, 0.338, 0.4399], ["O", "1a", 0.0875, 0.3796, 0.1907], ["O", "1a", 0.1087, 0.9389, 0.88], ["O", "1a", 0.1699, 0.0299, 0.322], ["O", "1a", 0.1815, 0.017, 0.7271], ["O", "1a", 0.21, 0.1032, 0.5705], ["O", "1a", 0.2567, 0.7288, 0.1549], ["O", "1a", 0.3475, 0.9836, 0.0307], ["O", "1a", 0.3652, 0.6336, 0.9298], ["O", "1a", 0.3614, 0.6921, 0.6446], ["O", "1a", 0.3923, 0.3588, 0.3009], ["O", "1a", 0.4111, 0.7256, 0.381], ["O", "1a", 0.3907, 0.4289, 0.05], ["O", "1a", 0.4333, 0.3574, 0.7719], ["O", "1a", 0.4356, 0.4258, 0.5216], ["O", "1a", 0.4571, 0.1515, 0.8916], ["O", "1a", 0.4753, 0.8028, 0.7902], ["O", "1a", 0.454, 0.0886, 0.1786], ["O", "1a", 0.4528, 0.0725, 0.4443], ["O", "1a", 0.5666, 0.0553, 0.6652], ["O", "1a", 0.6101, 0.6726, 0.2482], ["O", "1a", 0.6373, 0.7679, 0.5137], ["O", "1a", 0.6419, 0.7704, 0.0934], ["O", "1a", 0.7201, 0.1893, 1.0016], ["O", "1a", 0.7315, 0.4396, 0.3803], ["O", "1a", 0.7143, 0.8452, 0.9411], ["O", "1a", 0.7347, 0.4093, 0.6327], ["O", "1a", 0.7359, 0.4723, 0.8676], ["O", "1a", 0.7564, 0.4102, 0.1238], ["O", "1a", 0.7874, 0.1762, 0.2544], ["O", "1a", 0.7849, 0.9775, 0.3761], ["O", "1a", 0.8032, 0.1419, 0.526], ["O", "1a", 0.8082, 0.1264, 0.7936], ["O", "1a", 0.8567, 0.769, 0.6984], ["O", "1a", 0.971, 0.0194, 0.1221]], "relaxed_in": "r²SCAN", "starting_structure": "a measured one from the Crystallography Open Database"}, "ground_state": {"method": "r²SCAN", "program": "dft", "energy_above_hull_meV_per_atom": 8, "magnetic_order": "ferrimagnetic", "kind_of_order_is_decided_in_this_method": false}, "notes_on_the_results": {"notes": ["Those differ slightly, which adds to the error of any difference between the runs, and can by itself fail a check.", "The electrons settled in another magnetic state.", "The remaining notes are on the crystal's structure and ground state.", "The crystal lies 8 meV per atom above another structure of this formula, one from OQMD in space group P4_12_12.", "The magnetic order is undecided, since the lowest states are too close to rank with confidence. Its opposed Gd moments are equal, as in an antiferromagnet, and it counts as ferrimagnetic only because no symmetry relates their sites."]}, "run_times": {"this_calculation": ["r²SCAN single point with Berry-phase polarisation, 20 runs (66 atoms, 32 k-points, spin-polarised): 22 to 31 min each on 16 vCPUs, summing to 8.5 h.", "r²SCAN single point with Berry-phase polarisation, 3 runs (66 atoms, 32 k-points, spin-polarised): 2.3 to 2.5 min each on 16 vCPUs (AMD EPYC), summing to 7.0 min.", "Together these used 138 vCPU-hours."]}}